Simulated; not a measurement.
{"formula": "Zr5Pd4Zn", "space_group": "P4/mmm", "property": "plasma frequency and Fermi velocity", "method": {"name": "r²SCAN", "program": "The DFT code and BoltzTraP2 26.3.1", "known_error": "In our tests on 28 metals, its plasma frequencies missed the measured ones by 13% in the median and were mostly too high, most of all in the magnets Fe and FeSn, at 1.7 and 2.6 times the measured."}, "notes": ["BoltzTraP2 interpolated the bands from 1810 irreducible k-points. The sums over the Fermi surface are at 300 K, without spin–orbit coupling. The plasma frequency is Drude's, unscreened. All electrons are taken to have one mean free path λ, which isn't calculated. Correlations that make electrons heavier are left out."], "values": {"plasma_frequency_eV": 4.52, "rms_fermi_velocity_1e5_m_per_s": 4.14, "resistivity_times_mean_free_path_1e-16_ohm_m2": 10.8, "lowest_plasma_frequency_eV": 3.45, "highest_plasma_frequency_eV": 4.98, "resistivity_times_mean_free_path_along_best_axis_1e-16_ohm_m2": 9.23, "resistivity_times_mean_free_path_along_worst_axis_1e-16_ohm_m2": 16.2}, "structure": {"cell": {"a": 3.433, "c": 15.708}, "sites": [["Zr", "1a", 0, 0, 0], ["Zr", "2g", 0, 0, 0.1981], ["Zr", "2g", 0, 0, 0.4], ["Pd", "2h", 0.5, 0.5, 0.1015], ["Pd", "2h", 0.5, 0.5, 0.3027], ["Zn", "1d", 0.5, 0.5, 0.5]], "relaxed_in": "r²SCAN", "starting_structure": "a calculated one from the Alexandria database"}, "ground_state": {"method": "r²SCAN", "program": "dft", "energy_above_hull_meV_per_atom": 82, "magnetic_order": "none"}, "notes_on_the_results": {"notes": ["The plasma frequency is 4.98 eV in the ab plane and 3.45 along c, with a root mean square of 4.52. On their own k-mesh, these sums have 0.84 states per eV and atom at the Fermi level.", "The resistivity times λ is 9.23 × 10⁻¹⁶ Ω m² in the ab plane and 16.2 along c, with a harmonic mean of 10.8."]}, "run_times": {"this_property": ["r²SCAN single point with band energies (10 atoms, 256 k-points, bands at 56 k-points): 22 s on 4 vCPUs (AMD EPYC).", "r²SCAN single point with band energies, 9 runs (10 atoms, 256 k-points): from 9 s (bands at 128 k-points) to 25 s (bands at 905 k-points) on 16 vCPUs (AMD EPYC), summing to 2.6 min.", "BoltzTraP2, band interpolation and Boltzmann transport, 5 runs (10 atoms, 9 bands): from 4 s (56 irreducible k-points) to 24 s (1,810 irreducible k-points) on 4 vCPUs (Intel Xeon), summing to 45 s.", "Together these used 46 vCPU-minutes."]}}